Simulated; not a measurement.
{"formula": "KBa2IrO4", "space_group": "I4/mmm", "property": "Bader charges", "method": {"name": "r²SCAN, with Bader's analysis of the density", "program": "our DFT code", "known_error": "In our tests on over 100 crystals, our DFT code's and VASP's mean charges of an element differed by 0.01 e in the median, and by about 0.3 e at most, in perchlorates, where our DFT code's match a calculation with all the electrons."}, "notes": ["Sites are numbered by element in the order of the structure's list, and are given only where an element's atoms differ by 0.05 e or more.", "A range is over the atoms of one site, which the magnetic order or its distortion makes unlike.", "A Bader charge is not an oxidation state: in a salt it's usually smaller, and in an alloy it also counts how the atoms share the space.", "Our own script averages the atoms' charges, and gives any maximum of the density on a bond between two like atoms of a non-metal or metalloid to those atoms.", "The values leave out spin–orbit coupling.", "The remaining notes are on the crystal's structure and ground state.", "The magnetic orders were compared without spin–orbit coupling, which is strong on Ir, and can change which is lowest.", "r²SCAN can choose the wrong magnetic order, or give one to a crystal that really has none."], "caution": "The crystal's structure or ground state is in some doubt; see the notes after the results.", "structure": {"cell": {"a": 6.297, "c": 7.185}, "sites": [["K", "2a", 0, 0, 0], ["Ba", "4d", 0, 0.5, 0.25], ["Ir", "2b", 0, 0, 0.5], ["O", "8h", 0.2799, 0.2799, 0]], "relaxed_in": "r²SCAN", "starting_structure": "a calculated one from the Alexandria database"}, "values": {"mean_charges_e": {"K": 0.79, "Ba": 1.55, "Ir": 1.07, "O": -1.24}, "charges_of_unlike_sites_e": {"O": {"from": -1.28, "to": -1.2}}, "mean_basin_volumes_Å3": {"K": 17.0, "Ba": 23.8, "Ir": 20.8, "O": 14.3}}, "ground_state": {"method": "r²SCAN", "program": "our DFT code", "energy_above_hull_meV_per_atom": 18, "magnetic_order": "antiferromagnetic"}, "notes_on_the_results": {"notes": ["The remaining notes are on the crystal's structure and ground state.", "In its magnetic order, a distortion strains the crystal by up to 1.8% and shifts atoms by up to 0.03 Å, which is averaged out in the structure that is given.", "Without a U, the gap in r²SCAN of a compound with moments on an open d shell can be several times too narrow."]}, "run_times": {"this_property": ["Our DFT code, r²SCAN single point with Bader charges (16 atoms, 144 k-points, spin-polarised): 49 s on 16 vCPUs (Intel Xeon)."]}}